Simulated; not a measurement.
{"formula": "CsK3ZnSb2", "space_group": "P6_3/mmc", "property": "band gap under pressure", "method": {"name": "r²SCAN+rVV10, from cells of slightly less and more volume with the shape and atoms relaxed, at 0 K", "program": "dft", "known_error": "In our tests of r²SCAN on nine mostly stiff crystals without moments, the gap's dE/d ln V was on average 1.0 eV from the measured one and its dE/dP 7 meV per GPa, though a soft crystal's error per GPa can be many times that."}, "notes": ["The slopes leave out spin–orbit coupling, which can change them.", "The remaining notes are on the crystal's structure and ground state.", "The gap in r²SCAN+rVV10 is typically 20 to 30% too narrow, by our tests."], "structure": {"cell": {"a": 6.124, "c": 17.377}, "sites": [["Cs", "2b", 0, 0, 0.25], ["K", "2a", 0, 0, 0], ["K", "4f", "1/3", "2/3", 0.5953], ["Zn", "2c", "1/3", "2/3", 0.25], ["Sb", "4f", "1/3", "2/3", 0.1076]], "relaxed_in": "r²SCAN+rVV10", "starting_structure": "a calculated one, made by putting other elements into a structure from the Materials Project or the Crystallography Open Database and relaxing it with the learned potential PET-OMat"}, "values": {"gap_slope_with_pressure_meV_per_GPa": 103, "gap_slope_with_log_volume_eV": -1.53, "least_direct_gap_slope_with_log_volume_eV": -2.49, "hydrostatic_bulk_modulus_GPa": 14.9}, "ground_state": {"method": "r²SCAN+rVV10", "program": "dft", "energy_above_hull_meV_per_atom": 3, "band_gap_eV": 1.47, "band_gap_with_spin_orbit_eV": 1.38, "magnetic_order": "none"}, "notes_on_the_results": {"notes": ["With 2% less and more volume (steps of 0.02 in ln V), and the shape and atoms relaxed, the pressure changes by +0.31 and −0.29 GPa, which is a bulk modulus of 14.9 GPa. Each 1% of volume changes a by 0.33% and c by 0.34%.", "The r²SCAN+rVV10 gap changes by +29 meV when squeezed and by −32 meV when stretched, so dE/d ln V is −1.53 eV and dE/dP is 102.8 meV per GPa.", "The least direct gap changes by +49 meV when squeezed and by −50 meV when stretched, so its dE/d ln V is −2.49 eV and its dE/dP is 167.0 meV per GPa."]}, "run_times": {"this_property": ["r²SCAN+rVV10 relaxation in a fixed cell, 5 runs (14 atoms, 108 k-points): from 8 s (3 steps) to 12 s (4 steps) on 16 vCPUs, summing to 52 s.", "r²SCAN+rVV10 single point with band energies, 3 runs (14 atoms, 32 k-points, bands at 21 k-points): 5 to 11 s each on 16 vCPUs, summing to 21 s.", "Together these used 19 vCPU-minutes."]}}